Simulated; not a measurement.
{"property": "adsorption energy", "adsorbate": "AcOH", "adsorbate_name": "acetic acid", "adsorbate_formula": "C2H4O2", "surface": "bare hexagonal La₂O₃(0001)", "series": ["Adsorption of AcOH on bare oxides, changing the oxide", "Adsorption of AcOH on hexagonal La₂O₃(0001), changing how the surface is ended"], "definition": "The energy of the slab with one adsorbate, less those of the relaxed clean slab and the free adsorbate, so that a negative one means binding. It has no zero-point, thermal or spin–orbit term.", "method": "Plane-wave PAW DFT in our DFT code, with a dipole correction and Gaussian smearing of 0.01 eV, extrapolated to none. r²SCAN+rVV10 relaxed the slabs at a cutoff of 570 eV with the Γ point. rev-vdW-DF2, RPBE-D3, HSE06-D3 and ωB97M-V are self-consistent single points on those structures, at 510 eV (570 for ωB97M-V). D3 is the dftd3 library's, with zero damping for RPBE and Becke–Johnson damping for HSE06. VASP 6.6.1 repeated the main single points at 600 eV, from two starts of the spins and with a free moment. The free adsorbate is in a box, at Γ. Our DFT code's cutoffs are the middle of a smooth edge, and its single points have its search for lower electronic states. The slab's runs have no spin, and that with the adsorbate was tested for a magnetic state.", "slab": "The slab was cut from the bulk crystal, with 2 layers of five planes, of which the lowest is held. Its back is bare and relaxed. Its cell has 54 O and 36 La, and one adsorbate on one side, which is 0.83 per nm².", "search": "The learned potential PET-MAD with D3 and another learned potential proposed poses from 240 starts and 48 further moves. DFT took a few steps in 13 trials, and went on to relax 6. The search was for the whole molecule, and didn't look for its reactions, whose products may lie much lower. Starts were put in contact, so a barrier may lie between the gas and a structure here.", "known_errors": "Against 25 measured energies of small molecules on bare MgO, TiO₂ and ZnO, r²SCAN+rVV10 passed our check. It missed them by 0.12 eV on average (20% of their mean), always binding too strongly, and changes between like cases by 0.08 eV (23%). The other methods' errors in the energies were 9% in rev-vdW-DF2, 17% in RPBE-D3, 24% in HSE06-D3 and 19% in ωB97M-V. In 76 adsorptions of molecules on silicon and, less often, its oxide and nitride, mostly weak ones, the mean differences from our values corrected to CCSD(T) were 8% (0.05 eV) for r²SCAN+rVV10, 10% for rev-vdW-DF2, 12% for ωB97M-V, 15% for RPBE-D3 and 17% for HSE06-D3. In 70 random cases, two searches that were at least as thorough as this one differed by over 0.05 eV in five (by up to 1.2 eV, or about 50%), and in a sixth only one of them found a minimum with the molecule whole. So a lower structure is missed in a few per cent or more. In 25 cases, 1.3 to 2 times the area moved the energy by 0.02 eV on average (1%), and 0.19 at most. In 27 cases on nine crystalline faces, a slab half as thick again moved it by 0.01 eV on average (1%) and 0.08 at most, but on rutile TiO₂(110) the thickness moved it by up to 0.3 eV (12%).", "adsorption_energy_eV": {"r²SCAN+rVV10": -1.06, "rev-vdW-DF2": -0.79, "RPBE-D3": -0.4, "HSE06-D3": -1.15, "ωB97M-V": -1.08, "r²SCAN+rVV10 in VASP": -1.06}, "agreement": "The 5 functionals agree on the sign. They span 0.75 eV, or 71% of r²SCAN+rVV10's value.", "lower_product_from_another_start": {"about": "So in r²SCAN+rVV10 the whole adsorbate is at best metastable. The barrier to this wasn't calculated and may be high, and other products may lie lower.", "binding": "It is split into C2H3O2 (bonded to the surface's La) and H (bonded to the surface's O). Within the adsorbate 1 O–H bond opened. Within the slab 1 La–O bond formed.", "energy_from_the_same_zero_eV": {"r²SCAN+rVV10": -1.89, "rev-vdW-DF2": -1.63, "RPBE-D3": -1.43, "HSE06-D3": -1.93, "ωB97M-V": -1.93}}, "log10_of_the_desorption_rate_per_s": {"about": "Only an estimate, which takes the binding energy for the barrier. Its prefactor of 1e16 per second is assumed, and could be off by two or three powers of ten. Each 0.1 eV of error in the energy is about another, and r²SCAN+rVV10 mostly binds too strongly, so the true rate is probably higher, and may lie outside the range. A reaction may come first.", "150 °C": {"r²SCAN+rVV10": 3, "range_over_the_functionals": [2, 11]}, "300 °C": {"r²SCAN+rVV10": 7, "range_over_the_functionals": [6, 12]}}, "in_r²SCAN+rVV10": {"geometry": {"about": "A bond here is a distance within 0.4 Å of the sum of two covalent radii, or 0.3 Å with H.", "binding": "1 of its O is bonded to 2 La of the surface; 1 of its O is bonded to 1 La of the surface; 1 of its C is bonded to 1 La and 1 O of the surface. Within the slab 1 La–O bond formed.", "bonds_to_the_surface": {"adsorbate O (which had bonds to 1 C) to surface La (which had bonds to 6 O)": {"ang": [2.43, 2.92], "bond_index_ICOBI": [0.47, 0.18]}, "adsorbate O (which had bonds to 1 C and 1 H) to surface La (which had bonds to 6 O)": {"ang": [2.58], "bond_index_ICOBI": [0.3]}, "adsorbate C (which had bonds to 1 C and 2 O) to surface O (which had bonds to 3 La)": {"ang": [1.42], "bond_index_ICOBI": [0.93]}, "adsorbate C (which had bonds to 1 C and 2 O) to surface La (which had bonds to 6 O)": {"ang": [3.01], "bond_index_ICOBI": [0.02]}}, "height_of_its_lowest_O_over_the_outermost_O_ang": 1.1, "its_most_changed_bonds_free_and_adsorbed_ang": {"C–O": [[1.203, 1.352], [1.356, 1.484]], "C–C": [[1.496, 1.519]], "C–H": [[1.085, 1.094], [1.091, 1.09], [1.09, 1.09]]}, "largest_move_in_the_slab_but_for_H_ang": {"O": 0.8}, "shortest_distance_to_its_periodic_images_ang": 8.61}, "parts_of_the_energy_eV": {"straining_the_slab": 1.34, "straining_the_adsorbate": 2.58, "joining_the_two_in_those_shapes": -4.98}, "rVV10's_term_within_the_whole_eV": -0.3, "bader_charges_e": {"net_on_the_adsorbate's_atoms": -0.25, "at_its_closest_bonds_before_and_after": {"adsorbate O (which had bonds to 1 C and 1 H)": [-1.15, -1.12], "surface O (which had bonds to 3 La)": [-1.38, -1.28], "adsorbate C (which had bonds to 1 C and 2 O)": [1.64, 1.53], "adsorbate O (which had bonds to 1 C)": [-1.23, -1.28]}}, "dipole_of_the_free_adsorbate_debye": 1.77, "shift_of_the_vacuum_level_on_adsorption_eV": 0.08, "other_relaxed_structures": [{"binding": "2 of its O are each bonded to 1 La of the surface; 1 of its C is bonded to 1 O of the surface.", "closest_bonds": ["adsorbate O (which had bonds to 1 C) to surface La (which had bonds to 6 O), 2.37 Å", "adsorbate O (which had bonds to 1 C and 1 H) to surface La (which had bonds to 6 O), 2.59 Å"], "energy_from_the_same_zero_eV": -1.03}], "structure": {"about": "In Å, from the slab's nearest atom, with z along the outward normal.", "cell_ang": [[11.786, 0.0, 0.0], [-5.893, 10.207, 0.0], [0.0, 0.0, 31.0]], "adsorbate": ["C 0.76 -0.34 2.27", "C 0.06 -0.94 1.06", "O 0.60 -2.10 0.63", "O -1.36 -1.17 1.43", "H 0.24 0.56 2.60", "H 1.79 -0.08 2.00", "H 0.77 -1.06 3.08", "H -1.42 -2.12 1.61"], "nearest_atoms_of_the_slab": ["O 0.00 0.00 0.00", "La 2.03 -1.23 -1.13", "O -2.09 -3.49 -0.33", "La -2.06 -1.23 -1.06", "O 2.04 -3.58 -1.25", "La -0.10 -4.47 -0.93", "O 3.91 -0.06 -0.40", "O -0.24 -2.22 -2.54", "O -3.99 -0.03 -0.61", "La 0.01 2.22 -1.05"]}}, "orbital_levels_from_the_vacuum_eV": {"about": "A thin slab's edges differ from a thick crystal's, and may be those of either face. An empty level within 1.2 eV of the vacuum is left out.", "r²SCAN+rVV10": {"clean_slab_over_the_whole_zone": {"highest_filled": -5.74, "lowest_empty": -1.34}, "free_adsorbate": {"highest_filled": -6.82}, "clean_slab_on_the_mesh": {"highest_filled": -5.81, "lowest_empty": -1.34}, "with_the_adsorbate_on_the_mesh": {"highest_filled": -5.73, "lowest_empty": -1.45, "shares_of_those_on_the_adsorbate": [0.01, 0.0]}}, "HSE06": {"clean_slab_over_the_whole_zone": {"highest_filled": -6.36}, "free_adsorbate": {"highest_filled": -7.8}, "clean_slab_on_the_mesh": {"highest_filled": -6.44}, "with_the_adsorbate_on_the_mesh": {"highest_filled": -6.37, "shares_of_those_on_the_adsorbate": [0.01]}}}, "runs_below": "They are those on the slab with its adsorbate, and any that ran out of memory. The references' had like inputs, and are left out with their warnings. The first steps were stopped after six on purpose, which our DFT code can call a failure.", "run_times": ["relaxations with a learned potential, and not DFT (98 atoms): 13 s on one shared H100.", "search for poses with the learned potential PET-MAD-S 1.6.0 and D3 (98 atoms): 1,466 s on 16 vCPUs (Intel Xeon).", "r²SCAN+rVV10 first steps from several poses in our DFT code, 4 runs (98 atoms): 345 to 935 s each on 8 vCPUs (AMD EPYC, Intel Xeon).", "r²SCAN+rVV10 relaxation in our DFT code, 6 runs (98 atoms): 87 to 447 s each on 8 vCPUs (AMD EPYC, Intel Xeon).", "r²SCAN+rVV10 single point in our DFT code, 3 runs (98 atoms): 161 to 338 s each on 8 vCPUs (AMD EPYC).", "rev-vdW-DF2 and RPBE single points in our DFT code, 2 runs (98 atoms): 70 to 73 s each on 8 vCPUs (AMD EPYC).", "HSE06 single point in our DFT code, 2 runs (98 atoms): 14 to 19 s each on one H200.", "ωB97M-V single point in our DFT code, 2 runs (98 atoms): 27 to 35 s each on one H200."]}